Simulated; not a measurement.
{"formula": "Y2NpO6", "space_group": "P4_2/mnm", "property": "relaxed structure and formation energy", "method": {"name": "r²SCAN", "program": "dft", "known_error": "On compounds of Pa to Cm in our tests, with or without rVV10, it missed over 50 measured formation enthalpies by 0.07 to 0.08 eV per atom and 147 volumes by 2.2% on average."}, "notes": ["A learned potential took the relaxation's first steps, and DFT finished it. No distortion of lower symmetry was looked for, except any that an order of spins or orbitals brings, so the crystal may be unstable against one.", "The values with spin–orbit coupling rest on a further run, with no atom moved and the spins started along c. All the others leave it out. With Pa to Cm we haven't tested the coupling's effect on the formation energy against measurement, and it can differ much between functionals and between programs.", "The hull is built from a list of measured and predicted phases of these elements, in the same method. Most of those were relaxed by a learned potential and then loosely by DFT, which in a few left the potential's cell as it was.", "In our tests the cohesive energies of 22 transition metals missed by 0.4 eV per atom on average, and a compound carries its elements' errors in proportion.", "In our tests the cohesive energies of Th to Cm missed by up to 1 eV per atom.", "A label such as O1 counts that element's sites, in the structure's order.", "The formation energy is relative to hcp Y (ferromagnetic in r²SCAN, unlike the real metal; the moments lower that metal by about 40 meV per Y atom), α-Np and O₂ molecules.", "Our list of phases has no other structure of this formula, so none was compared.", "A partly filled 5f shell has several states in r²SCAN, and a calculation can end in one that is up to 0.1 eV per atom above the lowest, with another gap and another ranking of the magnetic orders.", "The moments on neptunium are the spins alone, without the orbital moment, which opposes the spin and is usually as large or larger. The real moments on neptunium, and their order, may be quite different, or they may vanish.", "Neptunium has no stable isotope, so this crystal is radioactive.", "With spin–orbit coupling a gap in r²SCAN is usually too narrow, so it needn't be nearer the real one than the gap without.", "r²SCAN can choose the wrong magnetic order, or give one to a crystal that really has none."], "caution": "Some of these results are doubtful; see the notes after them.", "structure": {"cell": {"a": 5.045, "c": 10.355}, "sites": [["Y", "4e", 0, 0, 0.3338], ["Np", "2a", 0, 0, 0], ["O", "4f", 0.2906, 0.2906, 0], ["O", "8j", 0.3149, 0.3149, 0.3456]], "relaxed_in": "r²SCAN", "before_relaxation": {"source": "a calculated one from the Alexandria database", "space_group": "P4_2/mnm", "cell": {"a": 5.097, "c": 10.409}, "sites": [["Y", "4e", 0, 0, 0.3339], ["Np", "2a", 0, 0, 0], ["O", "4f", 0.2898, 0.2898, 0], ["O", "8j", 0.315, 0.315, 0.3458]]}}, "values": {"formation_energy_eV_per_atom": -3.552, "energy_above_hull_meV_per_atom": 0, "cohesive_energy_eV_per_atom": 6.85, "band_gap_eV": 2.04, "gap_is_direct": true, "least_direct_gap_eV": 2.04, "density_g_per_cm3": 6.44, "volume_Å3_per_atom": 14.64, "magnetic_order": "ferromagnetic", "kind_of_order_is_decided_in_this_method": false, "net_moment_μB_per_formula_unit": 1.0, "formation_energy_with_spin_orbit_eV_per_atom": -3.585, "band_gap_with_spin_orbit_eV": 1.79, "dimensions_of_bonding": 3, "is_polar": false, "nearest_neighbours_Å": {"Np–O": 2.07, "Y–O": 2.25}, "neighbours": {"Y": "6 O (2 at 2.25 and 4 at 2.28 Å) [YO₆ octahedron, angles 71 to 104°]", "Np": "6 O at 2.07 Å [NpO₆ octahedron, angles 79 to 101°]", "O1": "1 Np at 2.07 Å and 2 Y at 2.28 Å", "O2": "1 Np at 2.07 Å and 2 Y at 2.25 and 2.28 Å"}, "shortest_distances_of_other_pairs_Å": {"Y–Y": 3.44, "Y–Np": 3.46}, "lowest_mixture_of_other_formulas": [{"formula": "Y6NpO12", "space_group": "R-3", "share_of_atoms": 0.704, "formation_energy_eV_per_atom": -3.783, "structure_is_by_analogy": true}, {"formula": "NpO3", "space_group": "I4/mcm", "share_of_atoms": 0.296, "formation_energy_eV_per_atom": -2.971, "structure_is_by_analogy": true}], "energy_above_that_mixture_meV_per_atom": -9}, "notes_on_the_results": {"notes": ["Another state ties with parallel spins, which are shown by convention.", "The lowest orders that were compared lie within 1 meV per magnetic atom of each other, so in this method the crystal would order only below about 10 K, if at all, unless other pairs of spins couple more strongly.", "Through its 6 O, Y shares edges with 1 Y and 1 Np, and corners with 4 Y (Y–O–Y 122°) and 4 Np. Through its 6 O, Np shares edges with 2 Y, and corners with 8 Y.", "The relaxed crystal is itself among the listed phases, one from Alexandria.", "The magnetic order is undecided, since the lowest states are too close to rank with confidence.", "The band gap is direct, at Γ. Both edges of the gap belong to the majority spin. The valence bands are as high at a point near k = (0.17, 0.17, 0), to within 0.01 eV. r²SCAN puts the filled 5f levels of neptunium too high and the empty ones too low, so the real gap may be much wider than r²SCAN's, as it was by 1.5 to 2 eV in our tests of three dioxides. Here k is in the reciprocal axes of the conventional cell."]}, "run_times": {"relaxation_and_ground_state": ["The learned potential PET-OMat, first guess at the structure, which DFT may not use (18 atoms): 10 s on 4 vCPUs (AMD EPYC).", "r²SCAN single point, 9 runs: from 9 s (18 atoms, 32 k-points, light settings) to 62 s (18 atoms, 144 k-points, spin-polarised) on 4 vCPUs (Intel Xeon), summing to 5.9 min.", "r²SCAN single point, 7 runs (spin-polarised): from 15 s (18 atoms, 75 k-points) to 2.4 min (36 atoms, 72 k-points) on 16 vCPUs, summing to 5.4 min.", "r²SCAN relaxation (18 atoms, 75 k-points, spin-polarised, 6 steps): 34 s on 16 vCPUs (Intel Xeon).", "r²SCAN single point with band energies, 2 runs (18 atoms, 144 k-points, spin-polarised): 19 s (bands at 10 k-points) and 24 s (bands at 44 k-points) on 16 vCPUs (Intel Xeon).", "r²SCAN single point with band energies (18 atoms, 32 k-points, bands at 16 k-points, spin-polarised): 53 s on 4 vCPUs (Intel Xeon).", "r²SCAN+SOC single point with band energies, 2 runs (18 atoms, 32 k-points): 79 s (bands at 16 k-points) and 5.0 min (with a search for the band edges over many further k-points) on 16 vCPUs (Intel Xeon).", "Together these used 3.9 vCPU-hours."]}}